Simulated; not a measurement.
{"formula": "KBiMnCl6", "space_group": "P-31c", "property": "refractive index and optical absorption", "method": {"name": "r²SCAN+U+rVV10 by independent particles, moved to HSE06's gap, without excitons, local fields, phonons or spin–orbit coupling", "program": "dft", "known_error": "We have no test on magnets, and in our tests on 54 other crystals with direct gaps over 1.2 eV, it missed the refractive index measured below the gap by 3% on average."}, "notes": ["In a magnet one shift for all transitions is crude, and those within an ion's own shell, which colour many such crystals, are missing. If p, d or f levels of Bi form a band edge, spin–orbit coupling mixes them, which can shrink the spread between polarisations.", "Spin–orbit coupling, which is left out, narrows the band gap by an estimated 0.99 eV, and may move the onsets by as much.", "The onsets share the error of HSE06's gap. In our tests on 44 magnetic insulators of 3d metals, HSE06 missed the measured gap, mostly an edge of absorption, by 0.7 eV on average, and was usually too wide.", "The remaining notes are on the crystal's structure and ground state.", "In our tests on five chlorides and bromides, the gap in r²SCAN with a U was up to 1.5 eV too narrow.", "With spin–orbit coupling a gap in r²SCAN+U+rVV10 is usually too narrow, so it needn't be nearer the real one than the gap without.", "r²SCAN+U+rVV10 can choose the wrong magnetic order, or give one to a crystal that really has none."], "caution": "The crystal's structure or ground state is in some doubt; see the notes after the results.", "values": {"refractive_index_at_long_wavelengths": 1.83, "electronic_permittivity": 3.37, "refractive_index_at_589_nm": 1.88, "refractive_index_at_589_nm_by_polarisation": {"across c": 1.9, "along c": 1.85}, "birefringence_at_long_wavelengths": 0.049, "birefringence_at_589_nm": 0.056, "abbe_number": 24, "onset_of_direct_absorption_at_1_per_μm_eV": 4.78, "onset_above_band_gap_eV": 0.04, "onset_of_direct_absorption_at_10_per_μm_eV": 5.04, "direct_absorption_at_589_nm_per_μm": 0, "efficiency_of_an_ideal_solar_cell_0.5_μm_thick_by_direct_absorption_percent": 0.0}, "structure": {"cell": {"a": 6.839, "c": 13.055}, "sites": [["K", "2b", 0, 0, 0], ["Bi", "2c", "1/3", "2/3", 0.25], ["Mn", "2d", "2/3", "1/3", 0.25], ["Cl", "12i", 0.0192, 0.3788, 0.6357]], "relaxed_in": "r²SCAN+U+rVV10 (U = 1.7 eV on Mn)", "starting_structure": "a calculated one from the Alexandria database"}, "ground_state": {"method": "r²SCAN+U+rVV10", "program": "dft", "energy_above_hull_meV_per_atom": 17, "magnetic_order": "ferromagnetic", "kind_of_order_is_decided_in_this_method": false}, "notes_on_the_results": {"notes": ["Every transition is moved up by 0.72 eV, which makes the least direct gap 4.76 eV, as in HSE06. That is also its band gap, to within 0.02 eV.", "The transition across r²SCAN+U+rVV10's least direct gap, at Γ, is allowed: its Kane energy 2|p|²/m is 1.37 eV, as a mean over polarisations (2.0 across c and 0.00 along c). That is summed over the 2 transitions within about 0.03 eV of the lowest.", "Some polarisation reaches 1 per μm at 4.77 eV, and at 4.99 eV all of them do, a spread of 0.22 eV. By axis, it is first reached at 4.77 eV across c and 4.99 eV along c.", "Up to 12 eV, the mean ε₂, smoothed by 0.1 eV, has peaks of 6.0 at 5.6 eV, 5.9 at 6.8 eV and 2.6 at 8.9 eV.", "The remaining notes are on the crystal's structure and ground state.", "The magnetic order is undecided, since the lowest states are too close to rank with confidence.", "The gap depends on the order: in r²SCAN+U+rVV10 and on the same k-points, another state, with opposed spins and no net moment, has a gap that is 0.06 eV wider."]}, "run_times": {"this_property": ["HSE06 single point with band energies (18 atoms, 12 k-points, bands at 5 k-points, spin-polarised): 57 s on 16 vCPUs (Intel Xeon).", "r²SCAN+U+rVV10 single point with independent-particle optics (18 atoms, 75 k-points, 189 bands, k·p interpolation between the k-points, spin-polarised): 74 s on 16 vCPUs (Intel Xeon).", "r²SCAN+U+rVV10 single point with independent-particle optics (18 atoms, 75 k-points, 1 k-point for the optics, 55 empty bands, spin-polarised): 52 s on 16 vCPUs (Intel Xeon).", "Together these used 49 vCPU-minutes."]}}